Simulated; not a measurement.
{"property": "migration barrier of a dopant or an impurity", "host": "Y3Al5O12", "host_structure": "garnet", "guest": "P", "defect": "interstitial P", "charge": -1, "unpaired_electrons": 0, "choice_of_charge": "A rough first look in r²SCAN tried the charges +5, +3, +1 and −1. This one was taken as the lowest of those over part of the gap. It needn't be the stable one at a given Fermi level.", "definition": "The highest point of the lowest path that was found on which the guest can travel without end in at least one direction, counted from the defect's lowest form (a form is a relaxed local minimum), at a fixed charge and spin. As for diffusion in equilibrium, the path needn't pass through that form, though a guest that starts there has to get out of it first. The guest may take a host atom's site while that atom stays beside it (within 3.3 Å for the lowest form, unless the path has a lower one, and about 4.7 Å on the way, or 0.3 Å more in the larger cell). It leaves out the energy to form the defect, and any trapping at others.", "method": "Plane-wave PAW DFT in our DFT code, on the host's r²SCAN lattice, with the supercell fixed and all atoms free. Forms were relaxed from many starts and joined by climbing-image elastic bands, in r²SCAN at 420 eV, in 80 sites with one mean-value k-point. The search then went on from its low forms and hops in 320 sites with the Γ point. In all it took 122 relaxations and 68 bands in r²SCAN. r²SCAN's barrier is from single points on the deciding structures, at 520 eV with one mean-value k-point. HSE06's adds to each of those the change from r²SCAN to HSE06 in the 80-site cell, where both relaxed the forms and the bands. HSE06 had no search of its own. The barrier has no spin polarisation. Single points at 420 eV, with the searches' k-points, then tested the lowest form and the highest saddle against r²SCAN's triplet and, if that lay under 2.5 eV above, against a start with opposite spins. Warnings about magnetism can come from those. A charged cell has a uniform background, and no correction, which would nearly cancel in a barrier. There is no zero-point, thermal, spin–orbit or added dispersion term.", "known_errors": "Against measured barriers of interstitials, r²SCAN missed 13 in covalent semiconductors, mostly silicon, by 0.11 eV on average (at worst 0.75 too low); 5 of H, Li and He in TiO₂, SnO₂ and In₂O₃ by 0.42 eV on average (at worst 1.15 too low); and 10 loosely measured ones, most in nitrides, by 0.43 eV on average (at worst 1.15 too low). HSE06 did about as well. None was of a halogen or in HfO₂, ZrO₂ or Al₂O₃, and a measured barrier can include trapping or be along a harder direction. The search can miss a lower form or path. A second one, with other random starts and twice the effort, moved 3 of 97 barriers by over 0.1 eV. VASP, on the same structures, came within 0.02 eV of 18 r²SCAN barriers of closed-shell defects in hosts with a gap, on average, and 0.11 at worst.", "doubts": ["Some of these results are doubtful; see the notes after them."], "migration_barrier_eV": {"r2SCAN": 0.79, "HSE06": 0.81}, "r2SCAN_barrier_is_for_travel": "in all three dimensions", "directions": {"about": "These are r²SCAN's as relaxed, and those by extent count from form A. Directions and planes are in the conventional cell, and stand for their equivalents, which together may span more dimensions than one path does. All but the lowest had a lighter search, and so are upper bounds.", "r2SCAN_barriers_by_extent_of_travel_eV": {"in all three dimensions": 0.79}}, "path": {"about": "Structures and energies here are r²SCAN's as relaxed, before the final single points, and energies count from form A. A letter stands for all of a form's copies by symmetry, and a hop may be taken either way. Up to five of the lowest forms are listed, with those on the path. Other atoms than those named may lie well off their sites.", "forms": {"A": {"r2SCAN_energy_eV": 0.0, "is": "P between the sites. Nearest to the guest are 1 O at 1.83 Å, 1 O at 2.11 Å and 2 Al at 2.16 to 2.24 Å."}, "B": {"r2SCAN_energy_eV": 0.1, "is": "P on a site of O, with a displaced O atom 1.7 Å from it. Nearest to the guest are 1 O at 1.67 Å."}, "C": {"r2SCAN_energy_eV": 0.13, "is": "P 0.5 Å from a site of O, with a displaced O atom 1.7 Å from it. Nearest to the guest are 1 O at 1.73 Å and 1 Al at 2.16 Å."}, "D": {"r2SCAN_energy_eV": 0.3, "is": "P between the sites. Nearest to the guest are 1 O at 1.71 Å."}, "E": {"r2SCAN_energy_eV": 0.54, "is": "P between the sites. Nearest to the guest are 2 O at 1.93 Å and 2 Y at 2.38 Å."}}, "hops": [{"hop": 1, "between": ["A", "B"], "largest_moves": "O by 1.5 Å and P by 1.2 Å", "r2SCAN_energies_along_it_eV": [0.0, 0.09, 0.21, 0.26, 0.3, 0.37, 0.57, 0.31, 0.1]}, {"hop": 2, "between": ["D", "B"], "largest_moves": "O by 1.7 Å and P by 1.6 Å", "r2SCAN_energies_along_it_eV": [0.3, 0.31, 0.32, 0.51, 0.79, 0.42, 0.1], "is_the_highest": true}, {"hop": 3, "between": ["D", "B"], "largest_moves": "O by 1.6 Å and P by 1.0 Å", "r2SCAN_energies_along_it_eV": [0.3, 0.36, 0.47, 0.72, 0.79, 0.41, 0.1]}, {"hop": 4, "between": ["A", "A"], "largest_moves": "P by 1.6 Å", "r2SCAN_energies_along_it_eV": [0.0, 0.17, 0.3, 0.25, 0.19, 0.09, 0.0]}], "a_sequence_of_hops_that_repeats": [1, 2, 3, 1, 4, 4], "at_the_highest_saddle": "Nearest to the guest are 1 O at 1.69 Å."}, "r2SCAN_as_relaxed_by_sites_in_the_supercell_eV": {"80": 0.72, "320": 0.79, "80, for the larger cell's form and saddle": 0.72}, "structures": {"about": "The cells are the host's r²SCAN ones. The atoms are those within 4.5 Å of the guest, in Å from it, as r²SCAN relaxed them. The saddle needn't lie beside the lowest form.", "space_group": "Ia-3d (230)", "conventional_cell_ang": [[12.009, 0.0, 0.0], [0.0, 12.009, 0.0], [0.0, 0.0, 12.009]], "supercell_ang": [[12.009, 12.009, 0.0], [12.009, -12.009, 0.0], [-12.009, 0.0, -12.009]], "lowest_form": ["P 0.00 0.00 0.00", "O 0.16 -1.59 0.89", "O -0.37 1.73 -1.16", "Al -1.24 0.81 1.57", "Al 0.81 0.61 -2.00", "Al -0.75 -2.48 -0.37", "O 2.06 -0.62 -1.66", "O 1.32 1.04 2.22", "Y 2.32 -0.85 1.34", "Y -2.16 0.57 -1.78", "O -2.76 0.34 0.73", "O -2.02 -1.89 -1.45", "O -0.38 -0.06 -3.15", "O -1.19 -0.02 3.11", "Al 2.27 2.11 1.24", "O -1.47 2.54 1.61", "O 0.47 -3.04 -1.52", "O 1.67 3.24 0.01", "O 3.49 0.99 0.56", "O 1.97 1.87 -2.51", "Y -0.70 -2.50 2.73", "Y -0.81 3.69 -0.35", "Al 2.30 -2.40 -1.89", "O 2.85 -2.71 -0.03", "O -1.42 -3.64 0.81", "O 1.72 -2.82 2.50", "Y -0.75 -2.38 -3.35", "Al -3.90 -0.90 1.26", "Y 3.78 0.62 -1.83", "Y 0.78 0.58 4.27", "O -2.07 3.17 -2.25", "O -3.18 -2.01 2.42"], "highest_saddle": ["P 0.00 0.00 0.00", "O 0.33 0.13 -1.65", "Al -1.61 1.20 0.81", "Y 0.33 -2.21 -1.10", "Al 2.07 1.01 -0.99", "O 0.59 -1.71 1.87", "O -1.97 -0.15 1.92", "Al 1.83 -0.48 2.10", "O 2.66 0.65 0.97", "Y -1.44 0.99 -2.36", "O 2.47 -0.78 -1.51", "O -0.74 2.30 1.87", "O -1.68 -1.48 -2.15", "O -1.56 -2.68 0.38", "O 1.47 2.76 -0.28", "O -2.61 1.77 -0.48", "Al -1.21 -2.03 2.19", "Al -2.68 -1.98 -0.81", "O 1.75 1.54 -2.72", "O 1.21 0.67 3.33", "Y 1.78 2.48 2.07", "O -3.84 -0.74 -0.24", "O 2.20 -3.23 -0.25", "Y -1.20 1.01 3.70", "O -0.84 3.36 -2.08", "Al 3.40 -2.05 -0.82", "Al 0.31 3.96 -0.87", "O 0.58 -2.37 -3.34", "Y 1.78 -0.41 -3.76", "O -0.62 -0.17 -4.23", "O 3.78 1.71 -1.18", "O -0.89 -1.38 3.99", "O 3.06 -1.61 2.74", "Y 1.81 -3.49 2.17"]}, "notes_on_the_results": {"doubts": ["In r²SCAN a form with the displaced host atom further from the guest, or the host further rearranged, lies up to 0.3 eV below the lowest compact form. It isn't the zero here, so the barrier may be too low by that much, or the defect may break up before it travels."]}, "warnings_in_any_run_including_those_set_aside": {"cutoff_below_recommended": "The cutoff of 420 eV is below the recommended 500 eV.", "changed_orbitals": "An atom's p, d or f electrons moved to other orbitals or atoms between two SCF runs.", "neb_end_point": "The last end point is at least 0.068 eV higher than another geometry on the same side of the energy maximum, so the barrier from this end point is underestimated."}, "run_times": ["a first look at one charge, with several r²SCAN relaxations side by side, in our DFT code (81 atoms): 258 s on 16 vCPUs (AMD EPYC).", "a stretch of the search, which is many r²SCAN relaxations and elastic bands, in our DFT code, 2 runs (81 to 321 atoms): 4,405 to 4,632 s each on 16 vCPUs (AMD EPYC).", "r²SCAN single point, in our DFT code, 2 runs (81 atoms): 14 to 21 s each on 16 vCPUs (AMD EPYC).", "r²SCAN single point, at the higher cutoff and on the finer mesh, in our DFT code, 4 runs (321 atoms): 75 to 130 s each on 16 vCPUs (AMD EPYC, Intel Xeon).", "relaxations in r²SCAN and then in HSE06, in our DFT code, 3 runs (81 atoms): 41 to 67 s each on 16 vCPUs (AMD EPYC).", "elastic bands in r²SCAN and then in HSE06, with their ends' relaxations, in our DFT code (81 atoms): 262 s on 16 vCPUs (AMD EPYC).", "HSE06 single point, in our DFT code (81 atoms): 40 s on 16 vCPUs (AMD EPYC).", "r²SCAN single points that test a closed shell against spin-polarised states, in our DFT code, 3 runs (81 to 321 atoms): 37 to 222 s each on 16 vCPUs (AMD EPYC)."]}